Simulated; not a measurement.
{"formula": "V2MnRu3", "space_group": "P4/mmm", "property": "relaxed structure and formation energy", "method": {"name": "r²SCAN", "program": "dft", "known_error": "On magnetic metals in our tests, it missed measured formation enthalpies by 0.08 eV per atom and volumes by 2% on average. Its competing phases and elements may have used any of our builds. Put on one zero, their energies agreed within 0.13 meV per atom in nine of ten, but about one magnetic run in fifty ended in another state."}, "notes": ["A learned potential took the relaxation's first steps, and DFT finished it. No distortion of lower symmetry was looked for, except any that an order of spins or orbitals brings, so the crystal may be unstable against one.", "The hull is built from a list of measured and predicted phases of these elements, in the same method. Most of those were relaxed by a learned potential and then loosely by DFT, which in a few left the potential's cell as it was.", "In our tests the cohesive energies of 22 transition metals missed by 0.4 eV per atom on average, and a compound carries its elements' errors in proportion.", "The states at the Fermi level are averaged over about 0.1 eV.", "A label such as Ru1 counts that element's sites, in the structure's order.", "The formation energy is relative to bcc V, antiferromagnetic δ-Mn (lower in r²SCAN than its usual form) and hcp Ru.", "Our list of phases has no other structure of this formula, so none was compared.", "r²SCAN can give a metal moments that are too large, or that the real one lacks, and can choose the wrong order."], "values": {"formation_energy_eV_per_atom": -0.333, "energy_above_hull_meV_per_atom": 0, "cohesive_energy_eV_per_atom": 5.58, "band_gap_eV": 0.0, "states_at_fermi_level_per_eV_per_atom": 0.35, "unenhanced_sommerfeld_coefficient_mJ_per_K2_per_mol_of_atoms": 0.83, "density_g_per_cm3": 9.35, "volume_Å3_per_atom": 13.62, "magnetic_order": "antiferromagnetic", "kind_of_order_is_decided_in_this_method": true, "net_moment_μB_per_formula_unit": 0.0, "dimensions_of_bonding": 3, "is_polar": false, "nearest_neighbours_Å": {"V–Ru": 2.49, "Mn–Ru": 2.71}, "neighbours": {"V": "8 Ru (4 at 2.49 and 4 at 2.63 Å), 5 V (4 at 2.99 and 1 at 3.11 Å) and 1 Mn at 3.00 Å", "Mn": "8 Ru at 2.71 Å, 4 Mn at 2.99 Å and 2 V at 3.00 Å", "Ru1": "8 V at 2.63 Å and 6 Ru (2 at 2.88 and 4 at 2.99 Å)", "Ru2": "4 V at 2.49 Å, 4 Mn at 2.71 Å and 5 Ru (1 at 2.88 and 4 at 2.99 Å)"}, "lowest_mixture_of_other_formulas": [{"formula": "V3MnRu4", "space_group": "R-3m", "share_of_atoms": 0.667, "formation_energy_eV_per_atom": -0.337, "structure_is_by_analogy": true}, {"formula": "VMnRu2", "space_group": "Fm-3m", "share_of_atoms": 0.333, "formation_energy_eV_per_atom": -0.286, "structure_is_from": "the Materials Project"}], "energy_above_that_mixture_meV_per_atom": -13}, "structure": {"cell": {"a": 2.994, "c": 9.12}, "sites": [["V", "2g", 0, 0, 0.3293], ["Mn", "1a", 0, 0, 0], ["Ru", "1d", 0.5, 0.5, 0.5], ["Ru", "2h", 0.5, 0.5, 0.1847]], "relaxed_in": "r²SCAN", "before_relaxation": {"source": "a calculated one from the Open Quantum Materials Database", "space_group": "P4/mmm", "cell": {"a": 3.012, "c": 8.968}, "sites": [["V", "2g", 0, 0, 0.328], ["Mn", "1a", 0, 0, 0], ["Ru", "1d", 0.5, 0.5, 0.5], ["Ru", "2h", 0.5, 0.5, 0.1748]]}}, "notes_on_the_results": {"notes": ["The relaxed crystal is itself among the listed phases, one from OQMD.", "Against the structure on which the magnetic orders were first compared, the lowest one's relaxation shifts atoms by up to 0.05 Å."]}, "run_times": {"relaxation_and_ground_state": ["The learned potential PET-OMat, first guess at the structure, which DFT may not use (6 atoms): 6 s on 4 vCPUs (AMD EPYC).", "r²SCAN single point, 10 runs (spin-polarised): from 10 s (6 atoms, 400 k-points, light settings) to 30 s (12 atoms, 216 k-points, light settings) on 4 vCPUs (Intel Xeon), summing to 3.0 min.", "r²SCAN single point, 3 runs (spin-polarised): from 19 s to 29 s (both of those: 12 atoms, 512 k-points) on 16 vCPUs (Intel Xeon), summing to 72 s.", "r²SCAN relaxation (6 atoms, 432 k-points, spin-polarised, 6 steps): 23 s on 4 vCPUs (Intel Xeon).", "r²SCAN relaxation, 5 runs (spin-polarised): from 10 s (6 atoms, 1,024 k-points, 4 steps) to 25 s (12 atoms, 512 k-points, 4 steps) on 16 vCPUs (Intel Xeon), summing to 1.7 min.", "r²SCAN single point with band energies (12 atoms, 512 k-points, bands at 157 k-points, spin-polarised): 40 s on 16 vCPUs (Intel Xeon).", "Together these used 71 vCPU-minutes."]}}